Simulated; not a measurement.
{"material": "amorphous Ta₆₀Hf₃₅N₅", "nominal_atomic_percent": {"Hf": 35.0, "N": 5.0, "Ta": 60.0}, "how_its_cells_were_made": "The learned potential PET-MAD-S 1.6 cooled 6 melts of about 100 atoms (starting temperature 4500 K) at 99 to 300 K/ps, with its pressure corrected to DFT's, to 45% of their starting temperature, and then to 300 K in a few ps. VASP, in r²SCAN at one k-point, without spin, then relaxed each glass's atoms and volume at 0 K. Springs keep nitrogen atoms from pairing while a cell is hot, so a real melt might lose that nitrogen as gas. So fast a quench leaves more disorder than a real glass has, and the composition may really crystallise or unmix.", "cells": 6, "density": {"method": "The volume that VASP's r²SCAN gave after the learned potential's quench.", "known_error": "Against 31 measured amorphous metals it was 3% high on average, and its root-mean-square error in a change was 9%.", "g_per_cm3": 14.8}, "resistivity": {"method": "Calculated by the Kubo–Greenwood formula, in r²SCAN without spin, by our plane-wave PAW DFT code, at 500 eV on a shifted 3×3×3 mesh. The formula's delta function is broadened to a half-width of 0.1 eV at 1/e of its height. The cells' conductivities are averaged over the axes and then over the cells. The structure is VASP's relaxed one, with no thermal motion, so the temperature enters only by the Fermi function. Spin–orbit coupling, localisation beyond the cell, and a real sample's impurities, voids and surfaces are left out.", "known_error": "It narrowly missed our bar on 93 measured amorphous metals with under 40% of Mn, Fe and Co. It was about 10% low on average, and the root-mean-square error of the logarithm was 26% (32% among films), against 53% for one constant. By a split made afterwards, the 71 that are based on transition metals give 21% against 28%, with 83% of clearly different pairs in the right order, where our bar is 85%. All ten that measure over 300 µΩ cm came out at 0.4 to 0.7 of that. Only one of the 93 held nitrogen, and none was a boride or phosphide of an early transition metal.", "numerical_tests": "In tests on other cells, a 4×4×4 mesh moved seven resistivities by −2 to +7%. In PBEsol, 200 atoms moved three glasses' by about 1%, and raised a better conductor's by 19%. Our own sum on VASP's matrix elements agreed within 3% in three cells, in r²SCAN and PBEsol.", "cautions": ["Some of these results are doubtful; see the notes after them."], "at_300_k_microohm_cm": 164.0, "its_standard_error_over_the_cells": 2.0, "by_cell_microohm_cm": {"1": 165.0, "2": 172.0, "3": 166.0, "4": 161.0, "5": 167.0, "6": 155.0}, "at_other_broadenings_microohm_cm": {"0.05 eV": 166.0, "0.2 eV": 159.0, "0.4 eV": 152.0}, "notes_on_the_results": {"cautions": ["In cell 1, Bragg reflections are stronger than in most of our glasses, and such partial order can lower the resistivity.", "In cells 1, 4 and 5, the program found no broadening at which the conductivity is level at 300 K.", "Among the checked alloys that were calculated at 100 to 200 µΩ cm, one constant did as well as this method (22%), so a small difference from another such alloy may not be real."]}}, "thermal_conductivity": {"method": "The electrons' part is from the same Kubo–Greenwood sums, in r²SCAN without spin, by our plane-wave PAW DFT code. The vibrations' part is by the harmonic theory of Allen and Feldman, in r²SCAN without spin, by our plane-wave PAW DFT code. That relaxed the atoms of cells 1 and 2 again, and found the force constants by perturbation theory, at 500 eV and Γ with the levels smeared by 0.2 eV. They were interpolated to 4×4×4 wavevectors, and the theory's delta function was given a standard deviation of 0.4 meV. The structure is frozen at every temperature. Anharmonicity and the long free paths of sound waves are left out.", "known_error": "It failed our check on 17 totals from laboratories, with a root-mean-square error of the logarithm of 44%, against 42% for a guess from one resistivity for all. Without one paper's three Fe–Sn films, whose values are indirect, those are 27 and 39%. By a split made afterwards, the seven non-magnetic ones, all bulk glasses of Zr or Pd, give 9 and 15%, but are too few to judge by. The electrons' part has the resistivity's error. In five non-magnetic glasses the vibrations' part was 0.4 to 0.8 of what the measured total leaves after the Wiedemann–Franz law. Only room temperature was compared.", "cautions": ["Some of these results are doubtful; see the notes after them."], "total_at_300_k_w_per_m_k": 4.99, "electrons_part_at_300_k_w_per_m_k": 4.51, "their_lorenz_number_v2_per_k2": 2.47e-08, "vibrations_part_at_300_k_w_per_m_k": 0.47, "total_by_temperature_w_per_m_k": {"100 K": 1.9, "150 K": 2.68, "200 K": 3.45, "250 K": 4.21, "300 K": 4.99, "400 K": 6.55, "500 K": 8.14, "600 K": 9.75}, "notes_on_the_results": {"cautions": ["In cell 1, some interpolated modes away from Γ are imaginary, and are left out."]}}, "thermopower": {"method": "The same Kubo–Greenwood sums, in r²SCAN without spin, by our plane-wave PAW DFT code.", "known_error": "It isn't converged in the mesh or the broadening, and halving or doubling that flipped its sign in about a third of 270 alloys. In three papers' nine glasses, eight of them based on Ca or Ga, its sign was right, and its root-mean-square error was 4 µV/K, against 6 for guessing zero. It didn't follow their changes with composition.", "at_300_k_microvolt_per_k": 2.3, "its_standard_error_over_the_cells": 0.9, "at_other_broadenings_microvolt_per_k": {"0.05 eV": 3.6, "0.2 eV": 2.5}}, "density_of_states": {"method": "Our sums over the same levels, in r²SCAN without spin, by our plane-wave PAW DFT code, each broadened by exp(−x²/s²) with s = 0.15 eV, and counting both spins.", "known_error": "It wasn't checked against measurements. A measured Sommerfeld coefficient is larger than the bare one, by the electrons' coupling to vibrations and spins.", "at_the_fermi_level_per_ev_and_atom": 0.85, "bare_sommerfeld_coefficient_mj_per_k2_and_mole_of_atoms": 2.0, "by_depth_below_the_fermi_level_per_ev_and_atom": {"0.5 eV": 1.1, "1 eV": 1.26, "1.5 eV": 1.22, "2 eV": 0.96, "2.5 eV": 0.71, "3 eV": 0.7, "3.5 eV": 0.74, "4 eV": 0.54, "4.5 eV": 0.27, "5 eV": 0.21, "5.5 eV": 0.23, "6 eV": 0.28, "6.5 eV": 0.28, "7 eV": 0.12, "7.5 eV": 0.05, "8 eV": 0.0}}, "thermodynamics": {"method": "Our harmonic sums over the modes of cells 1 and 2, in r²SCAN without spin, by our plane-wave PAW DFT code, at constant volume and with no part for electrons or spins.", "known_error": "They weren't checked against measurements. They leave out anharmonicity, expansion, the glass transition and the configurational entropy.", "heat_capacity_j_per_g_k": {"100 K": 0.109, "150 K": 0.125, "200 K": 0.132, "250 K": 0.136, "300 K": 0.139, "400 K": 0.141, "500 K": 0.143, "600 K": 0.143}, "vibrational_entropy_at_300_k_j_per_k_and_mole_of_atoms": 40.6, "zero_point_energy_mev_per_atom": 25.2}, "notes_on_the_results": {"remarks": ["3 of the 6 melts showed Bragg peaks at first, and ended amorphous only when cooled again, faster."]}, "run_times": ["r²SCAN ground state and Kubo–Greenwood sums in our DFT code, 6 runs (98 to 101 atoms): 565 to 746 s each on 16 vCPUs (AMD EPYC).", "r²SCAN relaxation, perturbation theory and Allen–Feldman sums in our DFT code, 2 runs (98 to 99 atoms): 4,925 to 5,196 s each on 16 vCPUs (AMD EPYC)."]}